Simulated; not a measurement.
{"material": "amorphous Ag₂₄Se₇₆", "nominal_atomic_percent": {"Ag": 24.0, "Se": 76.0}, "how_its_cells_were_made": "The learned potential PET-MAD-S 1.6 cooled 6 melts of about 100 atoms (starting temperature 700 to 800 K) at 5.7 to 6.4 K/ps, under 1 GPa and with its pressure corrected to DFT's, to 45% of their starting temperature, and then to 300 K in a few ps. VASP, in r²SCAN+rVV10 without spin, then relaxed each glass's atoms and volume at 0 K. The melts were cooled under a load, which was chosen to bring six trial glasses near their measured densities. So fast a quench leaves more disorder than a real glass has, and the composition may really crystallise or unmix.", "cell": "Number 5 of 6. One cell's values scatter about the glass's.", "atoms_in_the_cell": {"Ag": 24, "Se": 76}, "structure": {"method": "A learned potential's quench, last relaxed in r²SCAN+rVV10 by our DFT code.", "cubic_cell_side_angstrom": 13.541, "positions_angstrom": {"Ag": [[5.17, 8.81, 3.52], [6.68, 4.51, 5.9], [9.65, 1.74, 9.91], [3.62, 6.78, 13.47], [8.22, 7.46, 1.15], [2.86, 11.76, 6.4], [2.44, 3.53, 7.96], [2.72, 9.34, 10.54], [5.19, 0.04, 5.9], [8.75, 6.06, 11.02], [0.53, 3.79, 4.2], [4.97, 1.11, 11.85], [12.01, 5.77, 3.12], [13.01, 3.47, 12.91], [6.37, 3.56, 8.69], [8.79, 0.51, 3.79], [12.6, 8.09, 0.03], [4.47, 11.2, 8.88], [13.12, 11.28, 1.24], [7.35, 5.43, 2.98], [4.52, 5.99, 2.39], [7.98, 11.22, 4.24], [12.4, 9.4, 10.88], [9.0, 3.0, 0.86]], "Se": [[5.53, 11.48, 3.35], [3.29, 3.54, 4.91], [12.23, 0.35, 1.67], [4.33, 5.27, 11.46], [10.03, 12.73, 10.5], [5.43, 11.53, 1.04], [0.4, 8.57, 7.52], [11.88, 5.63, 0.34], [0.39, 1.65, 7.35], [10.53, 2.49, 3.1], [9.88, 4.51, 6.46], [1.77, 11.36, 8.86], [5.03, 0.28, 9.42], [13.47, 11.58, 6.15], [9.79, 0.33, 6.37], [6.82, 11.69, 6.5], [5.64, 9.68, 7.16], [4.49, 1.98, 7.88], [5.0, 2.25, 3.4], [9.63, 11.76, 2.4], [12.21, 4.51, 9.65], [9.95, 11.52, 7.01], [7.08, 5.95, 8.07], [9.81, 4.29, 9.27], [11.34, 6.37, 6.62], [5.77, 0.39, 0.82], [13.34, 13.34, 11.41], [2.09, 9.58, 1.71], [4.34, 5.63, 4.96], [0.17, 2.19, 1.72], [2.7, 0.47, 5.14], [7.78, 12.06, 10.31], [12.61, 2.18, 9.34], [12.62, 2.1, 5.49], [0.77, 4.96, 6.64], [11.54, 10.71, 3.36], [1.08, 6.25, 3.22], [8.0, 9.83, 9.67], [5.7, 8.01, 1.14], [0.65, 7.94, 9.77], [8.68, 9.85, 13.3], [10.72, 2.19, 12.36], [9.51, 5.44, 0.04], [3.82, 9.43, 5.66], [0.24, 8.54, 2.72], [5.83, 3.68, 1.7], [11.97, 11.68, 8.14], [10.91, 13.45, 12.89], [4.71, 7.41, 10.26], [9.77, 4.58, 3.9], [1.98, 5.11, 1.34], [10.2, 7.96, 7.94], [6.79, 2.07, 4.93], [12.33, 12.76, 4.55], [1.74, 8.59, 13.09], [8.07, 0.52, 1.12], [10.27, 7.95, 2.78], [1.86, 13.39, 9.95], [3.44, 3.05, 12.96], [8.22, 1.33, 7.75], [1.89, 7.02, 6.52], [4.6, 10.91, 11.48], [6.94, 2.67, 11.16], [4.8, 6.59, 8.06], [2.34, 1.05, 1.54], [9.09, 8.72, 4.66], [3.36, 12.64, 12.3], [1.58, 2.84, 11.49], [2.22, 12.88, 3.1], [7.52, 8.56, 11.66], [11.05, 10.14, 12.97], [6.64, 4.71, 12.28], [0.43, 11.21, 12.26], [7.17, 7.42, 4.77], [1.69, 4.8, 10.18], [10.88, 7.39, 10.1]]}}, "density": {"method": "The volume that VASP's r²SCAN+rVV10 gave after the learned potential's quench.", "known_error": "It was about 4% under the measured density in 32 chalcogenide glasses and films.", "g_per_cm3": 5.75}, "thermal_conductivity": {"method": "Calculated by the harmonic theory of Allen and Feldman, in r²SCAN+rVV10 without spin, by our plane-wave PAW DFT code. That relaxed the cell's atoms again at its volume, to 0.003 eV/Å, and found its force constants by perturbation theory, at 420 eV and Γ. They were interpolated to 4×4×4 wavevectors. The long-ranged forces of the Born charges are left out in this cell, where the filled and empty levels at that k-point, which may be a defect's, lie within 0.5 eV, and the levels there are smeared by 0.05 eV. A mode's diffusivity sums its couplings to the others by the heat flux, and we gave that sum's delta function a Gaussian's standard deviation of 0.34 meV, which is four spacings of the lower half of the modes. The modes have Bose–Einstein statistics, and the structure is frozen at every temperature. Anharmonicity, the long free paths of sound waves, any electrons' heat and a film's interfaces are left out.", "known_error": "It usually reads low, and it failed its check on changes. For about 35 chalcogenide glasses and films at room temperature, it gave a median of about 0.75 of the measured value, and 0.6 to 1.15 for eight in ten. Most bulk selenides read about 0.7, as did Ge₂Sb₂Te₅, the best-measured film, while one laboratory's films and two Te-rich glasses mostly read high. It followed the changes among bulk Ge–Ga–Se glasses, but among like tellurides it did worse than assuming none. Other temperatures are unchecked, and many such glasses soften or crystallise below 600 K.", "at_300_k_w_per_m_k": 0.2, "along_x_y_and_z_at_300_k_w_per_m_k": [0.192, 0.203, 0.206], "by_temperature_w_per_m_k": {"100 K": 0.184, "150 K": 0.194, "200 K": 0.197, "250 K": 0.199, "300 K": 0.2, "400 K": 0.201, "500 K": 0.202, "600 K": 0.202}}, "run_times": ["r²SCAN+rVV10 relaxation, perturbation theory and Allen–Feldman sums in our DFT code (100 atoms): 3,399 s on 16 vCPUs (AMD EPYC)."]}